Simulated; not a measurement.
{"material": "CuSe", "space_group": "P6_3/mmc (194)", "method": "Plane-wave PAW DFT in our DFT code, on a perfect, fully ordered crystal, which may really be disordered, or stable only at another pressure or temperature. The main method, r²SCAN, relaxed it at 0 K within its space group, and searched its primitive cell for a lower electronic or magnetic state. Its Fermi surface is in r²SCAN, PBEsol, LAK (the meta-GGA of Lebeda, Aschebrock and Kümmel), HSE06 and r²SCAN with spin–orbit coupling, all from that structure and any moments, with no further search. Spin–orbit coupling is left out unless it's named. The interpolated bands were cut into sheets at a row of energies, for a thermal mean at 295 K, and Chambers's formula was summed over the electrons' semiclassical orbits on them, without magnetic breakdown. Except in any section on phonons, the scattering isn't calculated. Every state is assumed to have either the same mean free path λ or the same relaxation time, whose size then cancels from the weak-field Hall coefficient.", "definitions": "The Hall tensor R is that of E = (R B) × J, and is negative for electrons. Its mean is a third of its trace. The Hall density is 1/|eR|, from that mean, and counts the carriers only for a single round pocket. ρλ is the resistivity times an equal path, and its mean is that of the mean conductivity. The Hall mobility is the size of the mean R over the mean resistivity, so in an anisotropic metal it mixes directions. It's left out where the anisotropy is extreme, or puts it above the mobility for every choice of axes. The ballistic conductance is per area of the named plane. x lies along a, y in the plane of a and b, and z at right angles to both.", "tests": "Our tests, as shares of a Hall tensor's largest component (or of 0.5e-10 m³/C, if that is more), for assumed scattering: in the main method, finer meshes and sheets moved about 4,000 metals' tensors at 0 K by a median 0.3%, about one in 100 by over 10%, and the worst by 56%. Our own sum over the triangles stands in for the orbits where the usual sheets failed, where ρλ differs over tenfold between directions, or where the tensors at 0 and 295 K lie very far apart. In PBEsol, VASP with BoltzTraP2 repeated 131 cells of up to 8 atoms within a median 2.5% for equal paths and 5% for equal times, though a tenth were over about 20% off, and the worst 73%. The finer settings moved the mean transverse magnetoresistance at 100 T nm by a median 0.3% of itself and up to 20%, where it's over 0.001%. HSE06's k-mesh is twice as coarse as the others', and neither it nor the phonons' meshes were tested.", "lab_check": "Our Hall coefficients missed their lab check, which was fixed beforehand for equal paths. In 15 nonmagnetic compounds at room temperature, two of them silicides and none an aluminide, the main method's differed from the measured ones by a median 59%, with one sign wrong, and 5 of 14 elements' signs were wrong too. For equal times the compounds' differed by 57%, with no sign wrong. With the phonons' own scattering they differed by 39%, with no sign wrong, in the 14 that gave a value. Most of the measurements are of films or were read off figures, and three doubtful ones were left out. Other studies of three of our worst misses, which we looked for only afterwards, differ from those used by up to tenfold and lie nearer to ours, so these figures may overstate our errors up to twofold.", "series": ["The Cu–Se system: Hall coefficients"], "doubts": ["Some of these results are doubtful; see the notes after them."], "with_the_phonons'_scattering": "Its phonons weren't calculated, so its stability is unchecked too.", "Hall_coefficient_at_295_K_for_assumed_scattering_1e-10_m3_C": {"r²SCAN": {"equal_mean_free_paths": {"field along a": 4.81, "field along c": 7.78, "mean": 5.8}, "equal_relaxation_times": {"field along a": 4.11, "field along c": 7.71, "mean": 5.31}}, "PBEsol": {"equal_mean_free_paths": {"field along a": 4.92, "field along c": 7.76, "mean": 5.87}, "equal_relaxation_times": {"field along a": 4.45, "field along c": 7.48, "mean": 5.46}}, "LAK": {"equal_mean_free_paths": {"field along a": 4.73, "field along c": 7.79, "mean": 5.75}, "equal_relaxation_times": {"field along a": 4.25, "field along c": 7.81, "mean": 5.44}}, "HSE06": {"equal_mean_free_paths": {"field along a": 4.79, "field along c": 7.82, "mean": 5.8}, "equal_relaxation_times": {"field along a": 4.43, "field along c": 7.97, "mean": 5.61}}, "r²SCAN with spin–orbit coupling": {"equal_mean_free_paths": {"field along a": 4.92, "field along c": 7.79, "mean": 5.88}, "equal_relaxation_times": {"field along a": 3.99, "field along c": 7.7, "mean": 5.22}}}, "its_mean_for_equal_paths": {"sign": "All 5 methods with a value have it positive, though they share that assumption.", "range_across_methods_1e-10_m3_C": 0.13, "as_percent_of_their_mean_size": 2.2}, "from_that_mean": {"r²SCAN": {"sign": "as of holes", "Hall_density_1e22_per_cm3": 1.08, "Hall_density_per_atom": 0.214, "Hall_mobility_for_each_nm_of_path_cm2_V_s": 2.36}, "PBEsol": {"sign": "as of holes", "Hall_density_1e22_per_cm3": 1.06, "Hall_density_per_atom": 0.212, "Hall_mobility_for_each_nm_of_path_cm2_V_s": 2.39}, "LAK": {"sign": "as of holes", "Hall_density_1e22_per_cm3": 1.09, "Hall_density_per_atom": 0.216, "Hall_mobility_for_each_nm_of_path_cm2_V_s": 2.34}, "HSE06": {"sign": "as of holes", "Hall_density_1e22_per_cm3": 1.08, "Hall_density_per_atom": 0.214, "Hall_mobility_for_each_nm_of_path_cm2_V_s": 2.36}, "r²SCAN with spin–orbit coupling": {"sign": "as of holes", "Hall_density_1e22_per_cm3": 1.06, "Hall_density_per_atom": 0.211, "Hall_mobility_for_each_nm_of_path_cm2_V_s": 2.38}}, "by_band_in_r²SCAN_for_equal_paths": {"about": "The bands near the Fermi level, upwards in energy, but for those with next to no part. Two that a screw axis sticks together on a face of the zone count as one.", "bands": [{"percent_of_the_conductivity": 13.2, "part_of_the_mean_Hall_coefficient_1e-10_m3_C": 0.901}, {"percent_of_the_conductivity": 19.7, "part_of_the_mean_Hall_coefficient_1e-10_m3_C": 1.09}, {"percent_of_the_conductivity": 25.8, "part_of_the_mean_Hall_coefficient_1e-10_m3_C": 1.27}, {"percent_of_the_conductivity": 41.4, "part_of_the_mean_Hall_coefficient_1e-10_m3_C": 2.54}]}, "magnetoresistance": {"about": "The rise of the resistivity in a field, in % and to no finer than 0.001, for equal paths. It depends only on the field times the path. A mean is over fields and currents along x, y and z. These values have no lab check.", "transverse_mean": {"r²SCAN": {"100 T nm": 0.91, "1000 T nm": 31.0}, "PBEsol": {"100 T nm": 0.98, "1000 T nm": 32.0}, "LAK": {"100 T nm": 0.98, "1000 T nm": 32.0}, "HSE06": {"100 T nm": 0.88, "1000 T nm": 31.0}, "r²SCAN with spin–orbit coupling": {"100 T nm": 2.3, "1000 T nm": 74.0}}, "longitudinal_mean": {"r²SCAN": {"100 T nm": 0.35, "1000 T nm": 4.2}, "PBEsol": {"100 T nm": 0.29, "1000 T nm": 3.9}, "LAK": {"100 T nm": 0.43, "1000 T nm": 4.8}, "HSE06": {"100 T nm": 0.37, "1000 T nm": 4.3}, "r²SCAN with spin–orbit coupling": {"100 T nm": 0.36, "1000 T nm": 4.2}}, "in_r²SCAN_at_100_T_nm": {"field along x": {"current along x": 0.078, "current along y": 0.064, "current along z": 2.2}, "field along y": {"current along x": 0.066, "current along y": 0.077, "current along z": 2.2}, "field along z": {"current along x": 0.45, "current along y": 0.45, "current along z": 0.91}}}, "Fermi_surface": {"r²SCAN": {"rho_lambda_1e-16_ohm_m2": {"along a": 17.7, "along c": 114.0, "mean": 24.6}, "mean_speed_1e5_m_s": 5.35, "ballistic_conductance_1e15_S_m2": {"(0001)": 0.137, "(10-10)": 0.371, "(11-20)": 0.376, "(10-11)": 0.365}}, "PBEsol": {"rho_lambda_1e-16_ohm_m2": {"along a": 17.7, "along c": 105.0, "mean": 24.5}, "mean_speed_1e5_m_s": 5.27, "ballistic_conductance_1e15_S_m2": {"(0001)": 0.145, "(10-10)": 0.371, "(11-20)": 0.377, "(10-11)": 0.364}}, "LAK": {"rho_lambda_1e-16_ohm_m2": {"along a": 17.7, "along c": 113.0, "mean": 24.6}, "mean_speed_1e5_m_s": 5.26, "ballistic_conductance_1e15_S_m2": {"(0001)": 0.138, "(10-10)": 0.371, "(11-20)": 0.376, "(10-11)": 0.365}}, "HSE06": {"rho_lambda_1e-16_ohm_m2": {"along a": 17.7, "along c": 110.0, "mean": 24.6}, "mean_speed_1e5_m_s": 6.39, "ballistic_conductance_1e15_S_m2": {"(0001)": 0.14, "(10-10)": 0.37, "(11-20)": 0.375, "(10-11)": 0.364}}, "r²SCAN with spin–orbit coupling": {"rho_lambda_1e-16_ohm_m2": {"along a": 17.6, "along c": 121.0, "mean": 24.7}, "mean_speed_1e5_m_s": 5.32, "ballistic_conductance_1e15_S_m2": {"(0001)": 0.13, "(10-10)": 0.371, "(11-20)": 0.376, "(10-11)": 0.364}}}, "at_0_K": {"Hall_coefficient_1e-10_m3_C": {"r²SCAN": {"equal_mean_free_paths": {"field along a": 4.8, "field along c": 7.77, "mean": 5.79}, "equal_relaxation_times": {"field along a": 4.12, "field along c": 7.7, "mean": 5.31}}}, "largest_change_of_a_component_with_finer_meshes_and_sheets_in_r²SCAN": {"equal_mean_free_paths": {"1e-10_m3_C": 0.023, "percent_of_the_largest_component": 0.3}, "equal_relaxation_times": {"1e-10_m3_C": 0.013, "percent_of_the_largest_component": 0.2}}}, "copper_calculated_likewise": {"Hall_coefficient_at_295_K_1e-10_m3_C": {"with_the_phonons'_scattering": {"r²SCAN": -0.399, "PBEsol": -0.389, "RPBE": -0.477}, "equal_mean_free_paths": {"r²SCAN": -0.357, "PBEsol": -0.358, "LAK": -0.35, "HSE06": -0.375}, "equal_relaxation_times": {"r²SCAN": -0.452, "PBEsol": -0.453, "LAK": -0.444, "HSE06": -0.472}}, "transverse_magnetoresistance_at_100_T_nm_percent": {"r²SCAN": 0.027, "PBEsol": 0.027, "LAK": 0.027, "HSE06": 0.028}}, "structure_in_r²SCAN": {"conventional_cell": {"lengths_A": [3.9856, 3.9856, 17.3458], "angles_deg": [90.0, 90.0, 120.0]}, "primitive_vectors_A": [[3.9856, 0.0, 0.0], [-1.9928, 3.4516, 0.0], [0.0, 0.0, 17.3458]], "fractional_sites": [["Cu", 0.3333, 0.6667, 0.25], ["Cu", 0.6667, 0.3333, 0.75], ["Cu", 0.3333, 0.6667, 0.6079], ["Cu", 0.6667, 0.3333, 0.1079], ["Cu", 0.6667, 0.3333, 0.3921], ["Cu", 0.3333, 0.6667, 0.8921], ["Se", 0.3333, 0.6667, 0.75], ["Se", 0.6667, 0.3333, 0.25], ["Se", 0.0, 0.0, 0.0693], ["Se", 0.0, 0.0, 0.5693], ["Se", 0.0, 0.0, 0.9307], ["Se", 0.0, 0.0, 0.4307]]}, "notes_on_the_results": {"doubts": ["In HSE06 the program warned of a possible lower state, with a gap or unpaired spins, though true metals can get that warning too. None was searched for.", "In r²SCAN its ρλ differs 6.5-fold between directions, so a polycrystal's Hall coefficient can lie far from this mean."]}, "run_times": ["r²SCAN relaxation of the crystal, with a search for lower electronic states, in our DFT code (12 atoms): 120 s on 32 vCPUs (AMD EPYC 9755).", "r²SCAN Fermi sheets at 295 K, with their orbits in a magnetic field, in our DFT code (12 atoms): 96 s on 16 vCPUs (Intel Xeon).", "r²SCAN Fermi sheets at 0 K, with their orbits in a magnetic field, in our DFT code, 2 runs (12 atoms): 46 to 53 s each on 16 vCPUs (Intel Xeon).", "PBEsol Fermi sheets at 295 K, with their orbits in a magnetic field, in our DFT code (12 atoms): 45 s on 16 vCPUs (Intel Xeon).", "LAK Fermi sheets at 295 K, with their orbits in a magnetic field, in our DFT code (12 atoms): 73 s on 16 vCPUs (Intel Xeon).", "HSE06 Fermi sheets at 295 K, with their orbits in a magnetic field, in our DFT code (12 atoms): 299 s on 16 vCPUs (Intel Xeon).", "r²SCAN with spin–orbit coupling Fermi sheets at 295 K, with their orbits in a magnetic field, in our DFT code (12 atoms): 233 s on 16 vCPUs (Intel Xeon)."]}